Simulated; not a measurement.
{"material": "amorphous Al₇₅Sc₂₅ oxide", "nominal_atomic_percent": {"Al": 30.0, "O": 60.0, "Sc": 10.0}, "how_its_cells_were_made": "The learned potential PET-MAD-S 1.6 cooled 6 melts of about 100 atoms (starting temperature 3200 to 3600 K) at 71 to 79 K/ps, with its pressure corrected to DFT's, to 45% of their starting temperature, and then to 300 K in a few ps. VASP, in r²SCAN+rVV10 without spin, then relaxed each glass's atoms and volume at 0 K. Springs kept the hot anions from pairing. So fast a quench leaves more disorder than a real glass has, and the composition may really crystallise or unmix.", "cell": "Number 5 of 6. One cell's values scatter about the glass's.", "atoms_in_the_cell": {"Al": 30, "O": 60, "Sc": 10}, "structure": {"method": "A learned potential's quench, last relaxed in r²SCAN+rVV10 by our DFT code.", "cubic_cell_side_angstrom": 10.416, "positions_angstrom": {"Al": [[3.81, 10.13, 8.91], [0.33, 7.63, 8.1], [4.91, 8.19, 5.45], [7.03, 2.56, 5.6], [4.49, 5.01, 1.06], [6.35, 1.44, 7.86], [0.94, 3.06, 9.28], [6.58, 5.63, 4.43], [5.37, 3.2, 3.34], [6.19, 4.53, 9.01], [9.23, 5.33, 9.26], [7.69, 7.49, 0.14], [4.09, 0.89, 5.72], [9.61, 2.71, 6.77], [0.05, 8.51, 4.0], [0.68, 3.55, 2.21], [0.07, 8.75, 0.67], [1.79, 4.88, 7.19], [4.15, 6.83, 7.92], [7.7, 9.88, 1.89], [9.63, 1.47, 0.55], [2.37, 1.83, 3.52], [3.68, 2.88, 9.27], [3.08, 4.93, 3.99], [6.27, 9.09, 8.17], [4.37, 8.16, 0.6], [1.02, 6.58, 2.71], [5.98, 7.56, 2.71], [2.24, 0.44, 0.62], [2.15, 7.05, 5.49]], "O": [[3.29, 0.01, 7.22], [8.62, 6.02, 0.34], [0.75, 2.58, 0.59], [0.67, 8.27, 2.27], [10.07, 1.08, 6.12], [1.09, 6.66, 6.83], [3.18, 9.4, 0.06], [6.5, 3.0, 2.08], [1.1, 5.29, 1.58], [9.25, 9.66, 4.36], [2.92, 0.76, 2.18], [3.39, 3.99, 0.16], [7.26, 1.14, 4.54], [2.42, 1.14, 5.14], [4.9, 9.86, 4.92], [2.8, 5.09, 5.71], [2.81, 5.87, 8.44], [10.21, 2.1, 8.42], [4.46, 4.67, 2.84], [6.16, 0.25, 1.39], [8.33, 0.72, 9.85], [1.42, 8.72, 5.08], [2.45, 6.56, 3.73], [5.53, 2.82, 9.01], [7.37, 10.28, 7.25], [3.67, 6.54, 0.69], [0.75, 7.6, 9.89], [7.79, 2.34, 7.28], [8.57, 3.05, 0.42], [5.55, 0.2, 8.86], [3.08, 1.28, 9.69], [5.43, 1.84, 6.41], [0.59, 1.84, 3.1], [0.19, 9.34, 7.77], [10.27, 6.73, 4.06], [2.14, 3.62, 3.33], [9.56, 4.2, 2.92], [6.96, 8.97, 3.25], [7.81, 4.73, 8.44], [8.73, 0.88, 2.03], [4.42, 8.53, 2.39], [5.37, 6.93, 4.35], [8.74, 3.11, 5.17], [6.13, 7.72, 0.89], [5.53, 5.74, 7.9], [0.23, 4.14, 6.5], [6.05, 4.9, 0.29], [8.71, 8.72, 0.94], [4.37, 1.89, 3.88], [4.64, 8.31, 8.82], [2.35, 3.32, 8.17], [6.17, 3.92, 4.76], [3.61, 7.58, 6.38], [6.3, 8.19, 6.54], [9.32, 6.67, 8.1], [7.91, 5.9, 5.52], [7.03, 6.02, 2.79], [0.51, 0.03, 0.38], [7.37, 8.0, 8.93], [0.45, 4.74, 9.26]], "Sc": [[6.88, 1.89, 0.46], [9.18, 0.34, 8.08], [7.94, 4.54, 1.64], [7.46, 6.53, 7.38], [9.6, 4.96, 4.89], [1.96, 5.86, 10.24], [4.77, 10.42, 2.83], [9.34, 1.38, 4.02], [1.37, 10.32, 6.33], [7.36, 9.73, 5.16]]}}, "density": {"method": "The volume that VASP's r²SCAN+rVV10 gave after the learned potential's quench.", "known_error": "It was 4% from the measured density (root mean square) in 45 oxide glasses and dense films.", "g_per_cm3": 3.26}, "thermal_conductivity": {"method": "Calculated by the harmonic theory of Allen and Feldman, in r²SCAN+rVV10 without spin, by our plane-wave PAW DFT code. That relaxed the cell's atoms again at its volume, to 0.003 eV/Å, and found its force constants by perturbation theory, at 500 eV and Γ. They were interpolated to 4×4×4 wavevectors, with the long-ranged forces of the Born charges. A mode's diffusivity sums its couplings to the others by the heat flux, and we gave that sum's delta function a Gaussian's standard deviation of 1.4 meV, which is four spacings of the lower half of the modes. The modes have Bose–Einstein statistics, and the structure is frozen at every temperature. Anharmonicity, the long free paths of sound waves, any electrons' heat and a film's interfaces are left out.", "known_error": "It usually reads low, and it failed its check on films. For about 55 bulk oxide glasses at room temperature, it gave a median 0.8 of the measured value, and 0.65 to 1.1 for eight in ten. About a quarter of those were measured as diffusivities, which we multiplied by our own heat capacities. For 19 oxide and nitride films the median was 0.8 too, but that range was 0.5 to 1.6, and it predicted the changes between one laboratory's films no better than assuming none. In–Zn and In–Ga–Zn oxides read 0.45 to 0.75, and no oxide of Hf or Zr could be checked. Other temperatures are nearly unchecked, and the cold values can be much lower still, as Si₃N₄'s was at 100 K.", "at_300_k_w_per_m_k": 1.38, "along_x_y_and_z_at_300_k_w_per_m_k": [1.3, 1.43, 1.42], "by_temperature_w_per_m_k": {"100 K": 0.541, "150 K": 0.852, "200 K": 1.09, "250 K": 1.26, "300 K": 1.38, "400 K": 1.54, "500 K": 1.63, "600 K": 1.69}}, "dielectric_response": {"method": "Perturbation theory in r²SCAN+rVV10 by our DFT code, on a shifted 2×2×2 mesh, with the ions' part from the harmonic modes at Γ. One soft mode can dominate that part in a cell.", "known_error": "These weren't themselves checked against measurements. In 356 oxide cells both constants were a median 2% above those of a method in VASP, whose static constant erred by about 25% against measured oxides. That one was 1.6 to 1.8 times too high for five of nine films with much La or Zr, and only 0.4 to 0.6 of the four highest measured constants, those of Nb₂O₅, SrTa₂O₆, LaLuO₃ and a bismuth borate.", "electronic_dielectric_constant": 3.14, "static_dielectric_constant": 10.0, "mean_born_charges_e": {"Al": 2.78, "O": -1.98, "Sc": 3.52}}, "run_times": ["r²SCAN+rVV10 relaxation, perturbation theory with a field and Allen–Feldman sums in our DFT code (100 atoms): 374 s on 16 vCPUs (AMD EPYC)."]}